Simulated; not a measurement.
{"formula": "LaPtGe2", "space_group": "Cmcm", "property": "orbital make-up of the electronic states", "method": {"name": "r²SCAN, with Löwdin's projections of the states", "program": "our DFT code", "known_error": "In our tests on 61 crystals, our DFT code and VASP agreed within 0.05 eV on a centre and 1 point on a share nine times in ten, but another choice of orbitals often changes a share by 10 to 60% of itself, and typically moves a centre by 0.1 eV, or by 0.3 for an early metal's d and 0.7 for a metal's p."}, "notes": ["Our DFT code projects the states on free atoms' orbitals, made orthogonal by Löwdin's method, and our own script averages over energy, so counts and shares are approximate.", "A shell's centre is the mean energy of the middle 80% of its filled states, over all its element's atoms, and its marks are the means around their 10% and 90% points. Its count includes its share of the bonds, so a formally empty shell has one too.", "Energies are from the Fermi level, and states are counted down to −12 eV, or −17 for La 5d, Ge 4s and Ge 4p. A shell may have gaps between its marks, so its centre is a mean and needn't be a level. Weight in a distant band can pull a mark far out, and the centre too.", "Densities of states are of both spins, and are converged to about 5%, except beside narrow peaks and in dips. Those at the Fermi level are averaged over about 0.1 eV, so beside a steep edge they take in its tail.", "The rest of the states lies in shells that aren't named, such as most elements' outer s, or in no orbital, as between the atoms. Most metals' empty p shells aren't projected on, so their neighbours' counts and shares take in part of that weight.", "The d shell of La is wide enough to take in part of the neighbours' states, so its weight in the filled states and at the Fermi level can be too high.", "The f shell of La is empty in the free atom, so its count is mixed in from other states, and its weight in the filled states and at the Fermi level depends much on the projection.", "These states are calculated without spin–orbit coupling, which would split Pt 5d."], "caution": "The crystal's structure or ground state is in some doubt; see the notes after the results.", "values": {"filled_shells": {"La 5d": {"electrons_per_atom": 2.1, "centre_eV": -2.65, "lower_mark_eV": -8.4, "upper_mark_eV": -0.5}, "La 4f": {"electrons_per_atom": 0.2, "centre_eV": -1.86, "lower_mark_eV": -5.7, "upper_mark_eV": -0.2}, "Pt 5d": {"electrons_per_atom": 8.9, "centre_eV": -4.13, "lower_mark_eV": -6.0, "upper_mark_eV": -2.2}, "Ge 4s": {"electrons_per_atom": 1.4, "centre_eV": -8.91, "lower_mark_eV": -10.9, "upper_mark_eV": -3.0}, "Ge 4p": {"electrons_per_atom": 2.7, "centre_eV": -3.37, "lower_mark_eV": -7.1, "upper_mark_eV": -0.8}}, "states_at_the_fermi_level_per_eV_per_atom": 0.33, "mean_states_per_eV_per_atom_in_ranges_from_the_fermi_level": {"−1.5 to 0 eV": 0.49, "−0.3 to 0 eV": 0.36, "0 to 0.3 eV": 0.35, "0 to 1.5 eV": 0.36}, "shares_at_the_fermi_level_percent": {"Ge 4p": 34, "La 5d": 28, "Pt 5d": 18, "Ge 4s": 8, "La 4f": 6, "the rest": 6}, "states_at_the_fermi_level_per_eV_per_atom_of_its_element": {"La 5d": 0.38, "La 4f": 0.084, "Pt 5d": 0.24, "Ge 4s": 0.052, "Ge 4p": 0.22}}, "structure": {"cell": {"a": 4.43, "b": 17.27, "c": 4.432}, "sites": [["La", "4c", 0, 0.1086, 0.25], ["Pt", "4c", 0, 0.3203, 0.25], ["Ge", "4c", 0, 0.4635, 0.25], ["Ge", "4c", 0, 0.7499, 0.25]], "relaxed_in": "r²SCAN", "starting_structure": "a calculated one from the Open Quantum Materials Database"}, "ground_state": {"method": "r²SCAN", "program": "our DFT code", "energy_above_hull_meV_per_atom": 0, "magnetic_order": "none"}, "notes_on_the_results": {"notes": ["Within 1.5 eV of the Fermi level the density of states, per eV and atom and averaged over about 0.1 eV, is highest (0.60) at the upper end of that range. Within 1.5 eV of the Fermi level it is lowest (0.29) at +0.95 eV.", "The remaining notes are on the crystal's structure and ground state.", "Learned potentials relaxed some other structures of this formula and put them higher, and DFT didn't calculate them, so one may still be lower."]}, "run_times": {"this_property": ["Our DFT code, r²SCAN single point with density of states (8 atoms, 8×8×8 k-mesh, 15×15×15 k-mesh for the density of states): 57 s on 16 vCPUs (Intel Xeon)."]}}